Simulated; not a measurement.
{"formula": "FeTa2O6", "space_group": "P4_2/mnm", "property": "band gap and magnetic moments under pressure", "method": {"name": "r²SCAN+U (U = 2.5 eV on Fe), from cells of slightly less and more volume with the shape and atoms relaxed, at 0 K", "program": "dft", "known_error": "In our tests of r²SCAN on nine mostly stiff crystals without moments, the gap's dE/d ln V was on average 1.0 eV from the measured one and its dE/dP 7 meV per GPa, though a soft crystal's error per GPa can be many times that, and those tests say nothing of a magnet's slopes."}, "notes": ["The slopes leave out spin–orbit coupling, which can change them.", "The remaining notes are on the crystal's structure and ground state.", "In our tests on oxides, the gap in r²SCAN with a U missed measured ones by 0.5 eV on average, and was about as often too wide as too narrow.", "r²SCAN+U can choose the wrong magnetic order, or give one to a crystal that really has none."], "values": {"gap_slope_with_pressure_meV_per_GPa": -16.2, "gap_slope_with_log_volume_eV": 3.31, "least_direct_gap_slope_with_log_volume_eV": 3.09, "log_moment_slope_with_log_volume": 0.07, "hydrostatic_bulk_modulus_GPa": 205}, "structure": {"cell": {"a": 4.77, "c": 9.204}, "sites": [["Fe", "2a", 0, 0, 0], ["Ta", "4e", 0, 0, 0.3307], ["O", "4f", 0.3116, 0.3116, 0], ["O", "8j", 0.2932, 0.2932, 0.32]], "relaxed_in": "r²SCAN+U (U = 2.5 eV on Fe)", "starting_structure": "a measured one from the Crystallography Open Database"}, "ground_state": {"method": "r²SCAN+U", "program": "dft", "energy_above_hull_meV_per_atom": 0, "band_gap_eV": 2.09, "band_gap_with_spin_orbit_eV": 2.07, "magnetic_order": "antiferromagnetic"}, "notes_on_the_results": {"notes": ["With 2% less and more volume (steps of 0.02 in ln V), and the shape and atoms relaxed, in the same magnetic order, the pressure changes by +4.29 and −3.91 GPa, which is a bulk modulus of 205 GPa. Each 1% of volume changes a by 0.38% and c by 0.25%.", "The r²SCAN+U gap changes by −65 meV when squeezed and by +68 meV when stretched, so dE/d ln V is 3.31 eV and dE/dP is −16.2 meV per GPa.", "The least direct gap changes by −60 meV when squeezed and by +64 meV when stretched, so its dE/d ln V is 3.09 eV and its dE/dP is −15.1 meV per GPa.", "The integral of the spin density's size, which is 0.44 μB per atom, changes by −0.15% when squeezed and by +0.13% when stretched, so d ln m/d ln V is 0.07."]}, "run_times": {"this_property": ["r²SCAN+U relaxation in a fixed cell, 6 runs (36 atoms, 90 k-points, spin-polarised): from 55 s (2 steps) to 1.9 min (5 steps) on 16 vCPUs (AMD EPYC), summing to 8.4 min.", "r²SCAN+U single point with band energies, 3 runs (36 atoms, 90 k-points, spin-polarised): from 76 s (bands at 54 k-points) to 81 s (bands at 53 k-points) on 16 vCPUs (AMD EPYC), summing to 4.0 min.", "Together these used 3.3 vCPU-hours."]}}